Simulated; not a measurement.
{"title": "On fluorinated wurtzite ZnO(10-10), with 11.9 F per nm², one Zn atom takes 2 NH₃", "sort": "ligand addition", "process": "A model of a step in thermal atomic layer etching. Materials and reagents are varied systematically, so this pair needn't be a known or workable etch.", "surface": "fluorinated wurtzite ZnO(10-10), with 11.9 F per nm². The reacting atom is one of the top Zn atoms, chosen for its bonds to F. It starts with 4 F and 1 O as neighbours, of which no F is terminal.", "notation": "Each energy is that of its equation's right side less the left, so it's negative where energy is released. What isn't in square brackets is a gas.", "series": [{"series": "On fluorides and fluorinated surfaces, a metal atom takes 2 NH₃", "what_changes": "the surface", "here": "fluorinated wurtzite ZnO(10-10), with 11.9 F per nm²"}, {"series": "On fluorinated wurtzite ZnO(10-10), with 11.9 F per nm², one Zn atom takes 2 of a neutral base", "what_changes": "the ligand", "here": "NH₃"}, {"series": "On fluorinated wurtzite ZnO(10-10), with 11.9 F per nm², one Zn atom takes one NH₃ after another", "what_changes": "their number", "here": 2}], "method": {"slab": "The slab was cut from the bulk crystal, with 4 bilayers, of which the lowest 2 are held. Some of the top layer's O were each exchanged for two F, at places that were sought with the learned potential PET-MAD and ranked in r²SCAN+rVV10. That layer is an oxyfluoride, with about a quarter of the F below the surface. Its back has the same ending, which is held too. For this record DFT relaxed all but the 72 held atoms of the slab's 144 (Zn₆₄O₄₈F₃₂), in a periodic cell of 12.23 by 12.23 Å at 116° (1.34 nm²) that is 32.5 Å high.", "dft": "Plane-wave PAW DFT in our DFT code, with a cutoff of 570 eV (around which the plane waves fade out), the Γ point alone, Gaussian smearing of 0.02 eV and a dipole correction. Each gas is one molecule in a box, at the same cutoff. Structures were converged on r²SCAN+rVV10's own forces, to 0.03 eV/Å unless a doubt says otherwise, by our optimiser, in which a learned potential only chooses the next point. Each energy is then a single point with a search for lower electronic states, magnetic ones included. The values in HSE06-D3(BJ), rev-vdW-DF2, RPBE and ωB97M-V are such single points on r²SCAN+rVV10's structures, and not those methods' own minima or saddles. RPBE has no dispersion term, so can put a state that dispersion binds, as it does a large adsorbed molecule, far too high.", "search": "Each changed surface was searched with the potential PET-MAD-S 1.6, learned from r²SCAN without spin, with D3(BJ) added, in 144 to 624 relaxations from random starts, short hot dynamics, ligands placed anew and hops of anions. Only forms in which every ligand is whole and bonded to the reacting atom, and no other metal atom has moved by over 1.6 Å, were counted. Those counts include a deeper search, from new starts and with more moves of anions, for the surface with 2 NH₃ on its Zn atom and the surface without its Zn atom and 2 F. The vacancy was also searched without the limit on moves, which gained 0.1 eV at most. More starts were then made from these states' forms and their relatives' (with other ligands, or more or fewer, on this slab or a like one), and most were first relaxed and ranked with a second learned potential. Such a start led DFT to the given form of [the surface with 1 NH₃ on its Zn atom] and [the surface with 2 NH₃ on its Zn atom]. This record's counts and times leave out that ranking, and the starts that weren't kept. Molecules' shapes and spins were searched with the learned potential OrbMol-v2. DFT relaxed the lowest one or few of each, and its own lowest is given. A lower form may exist."}, "known_errors": ["This sort of step hasn't been checked against measurements on surfaces.", "A search with twice the effort and another seed led DFT to a form of one of the changed surfaces over 0.1 eV lower in 11 of 46 repeated cases (by up to 1.33 eV). Those repeats were made without any deeper search. On halides, slabs with 1.5 to 2.1 times the atoms changed 12 cases' energies by 0.076 eV on average (2.1% of their mean size), and by at most 0.22. VASP, on the same structures and where it found the same total moments, changed 26 cases' energies by 0.035 eV on average (1.3% of their mean size), and by at most 0.18. A finer k-mesh changed 24 cases' energies by 0.007 eV on average (0.2% of their mean size), and by at most 0.08.", "With two or more ligands on the atom, one search alone can miss a far lower form. ", "Molecules and crystals passed our check of the changes between like cases, against measured or tabulated enthalpies, which include the vibrations that these energies lack. r²SCAN+rVV10's mean errors, with their shares of the enthalpies' mean size, were 0.17 eV (5%) for 19 sublimations of halides, 0.10 eV (9%) for 13 gaseous dimers and adducts, 0.31 eV (33%) for 9 gas reactions that each exchange two to four F for Cl (half of it from InF₃ alone) and 0.33 eV (35%) for 4 reactions that form gaseous acetylacetonates. In the first two groups its values mostly lie above the enthalpies. On r²SCAN+rVV10's structures the four shares were 4, 8, 50 and 52% in HSE06-D3(BJ); 11, 10, 39 and 46% in rev-vdW-DF2; 43, 42, 41 and 53% in RPBE; 4, 5, 35 and 24% in ωB97M-V.", "Energies are electronic ones, extrapolated to no smearing, with no zero-point, thermal or entropy terms and no spin–orbit coupling. They hold for this slab and coverage, and the slab's size wasn't varied for this case.", "These are differences between minima. No barrier was calculated, nor any decomposition of the ligands, and each gas is the one written molecule, though some would condense or form larger ones."], "values": [{"quantity": "energy to take up the last ligand", "definition": "[the surface with 1 NH₃ on its Zn atom] + NH₃ → [the surface with 2 NH₃ on its Zn atom]", "eV": {"r²SCAN+rVV10": -1.29, "HSE06-D3(BJ)": -0.94, "rev-vdW-DF2": -0.85, "RPBE": 0.21, "ωB97M-V": -1.12}, "agreement": "The 4 methods with dispersion agree on the sign, and span 0.44 eV, or 34% of r²SCAN+rVV10's value. RPBE, without dispersion, has the opposite sign to r²SCAN+rVV10."}, {"quantity": "energy for the atom to leave with its ligands", "definition": "[the surface with 2 NH₃ on its Zn atom] → [the surface without its Zn atom and 2 F] + ZnF₂(NH₃)₂", "eV": {"r²SCAN+rVV10": 3.84, "HSE06-D3(BJ)": 3.44, "rev-vdW-DF2": 3.09, "RPBE": 1.4, "ωB97M-V": 3.73}, "agreement": "The 4 methods with dispersion agree on the sign, and span 0.75 eV, or 20% of r²SCAN+rVV10's value. RPBE, without dispersion, has the same sign as r²SCAN+rVV10."}, {"quantity": "energy for the atom to leave as its plain halide", "definition": "[the starting surface] → [the surface without its Zn atom and 2 F] + ZnF₂", "eV": {"r²SCAN+rVV10": 2.76, "HSE06-D3(BJ)": 2.6, "rev-vdW-DF2": 2.21, "RPBE": 1.41, "ωB97M-V": 2.68}, "agreement": "The 4 methods with dispersion agree on the sign, and span 0.55 eV, or 20% of r²SCAN+rVV10's value. RPBE, without dispersion, has the same sign as r²SCAN+rVV10."}, {"quantity": "energy of the whole removal from this site", "definition": "[the starting surface] + 2 NH₃ → [the surface without its Zn atom and 2 F] + ZnF₂(NH₃)₂", "eV": {"r²SCAN+rVV10": 0.92, "HSE06-D3(BJ)": 0.87, "rev-vdW-DF2": 0.66, "RPBE": 0.24, "ωB97M-V": 0.94}, "agreement": "The 4 methods with dispersion agree on the sign, and span 0.28 eV, or 30% of r²SCAN+rVV10's value. RPBE, without dispersion, has the same sign as r²SCAN+rVV10."}], "notes": ["With 1 NH₃, 1 of the surface's own O has changed site. That state's energy includes this, on which the methods can differ much.", "With 2 NH₃, 1 of the surface's own O has changed site. That state's energy includes this, on which the methods can differ much.", "With 2 NH₃, the Zn atom has moved 4.2 Å from its site, and is already partly removed.", "Around the vacancy, 1 of the surface's own O has changed site. That state's energy includes this, on which the methods can differ much."], "states": {"about": "All of these are r²SCAN+rVV10's, unless a key names another method. An atom's number is its place in the cell, and a bonded neighbour is any atom within about 1.3 times the sum of the covalent radii. A slab's gap and edges are those of the whole thin slab at its k-points, surface states and underside included, so they aren't the material's own. Where a molecule has no bound empty level, its LUMO is a state of its box. The dipole is the whole cell's, and is positive where its positive end is on top. Numbers differ from state to state. Positions are those of the reacting atom, its ligands and their bonded neighbours, or of the atoms around a vacancy, with the vacuum along +z.", "each": [{"state": "the starting surface", "formula": "Zn₆₄O₄₈F₃₂", "bonded_neighbours_Å": {"Zn131": "F139 1.92, F144 1.94, F122 2.08, F107 2.23, O117 2.01"}, "bonds_that_tie_it_to_the_surface_Å": {"Zn131": [1.92, 1.94, 2.01, 2.08, 2.23]}, "bader_charges_e": {"Zn131": 1.46}, "gap_eV": {"r²SCAN+rVV10": 1.79, "HSE06-D3(BJ)": 3.08}, "band_edges_from_the_vacuum_eV": {"r²SCAN+rVV10": {"highest_filled": -7.93, "lowest_empty": -6.14}, "HSE06-D3(BJ)": {"highest_filled": -8.88, "lowest_empty": -5.8}}, "dipole_e_Å": -0.04, "positions_Å": "F107 -1.09 4.79 15.83; O117 0.61 7.13 16.27; F122 1.87 4.48 16.88; Zn131 0.19 5.58 17.47; F139 -0.90 4.21 18.26; F144 0.99 6.71 18.82"}, {"state": "the surface with 1 NH₃ on its Zn atom", "formula": "Zn₆₄NH₃O₄₈F₃₂", "other_starts_relaxed_by_dft_lie_higher_by_eV": [0.48, 0.48, 0.55, 0.62], "bonded_neighbours_Å": {"Zn131": "F139 1.92, F144 1.97, O117 1.98, N145 2.01"}, "bonds_that_tie_it_to_the_surface_Å": {"Zn131": [1.92, 1.97, 1.98]}, "ligands'_bonds_to_metal_atoms_Å": ["NH₃: N145–Zn131 2.01"], "rise_from_its_starting_place_Å": 1.07, "bader_charges_e": {"Zn131": 1.39, "N145": -1.14, "sum over the ligands": 0.17}, "gap_eV": {"r²SCAN+rVV10": 1.72, "HSE06-D3(BJ)": 2.99}, "dipole_e_Å": 0.84}, {"state": "the surface with 2 NH₃ on its Zn atom", "formula": "Zn₆₄N₂H₆O₄₈F₃₂", "other_starts_relaxed_by_dft_lie_higher_by_eV": [0.33, 0.33, 0.44, 0.7, 0.81, 0.82, 0.83], "bonded_neighbours_Å": {"Zn131": "N149 2.01, N145 2.02, F144 2.02, F143 2.21, O126 2.04"}, "bonds_that_tie_it_to_the_surface_Å": {"Zn131": [2.02, 2.04, 2.21]}, "ligands'_bonds_to_metal_atoms_Å": ["NH₃: N145–Zn131 2.02", "NH₃: N149–Zn131 2.01"], "rise_from_its_starting_place_Å": 1.54, "bader_charges_e": {"Zn131": 1.33, "N145": -1.14, "N149": -1.15, "sum over the ligands": 0.31}, "gap_eV": {"r²SCAN+rVV10": 1.82, "HSE06-D3(BJ)": 3.1}, "band_edges_from_the_vacuum_eV": {"r²SCAN+rVV10": {"highest_filled": -6.11, "lowest_empty": -4.29}, "HSE06-D3(BJ)": {"highest_filled": -7.01, "lowest_empty": -3.91}}, "dipole_e_Å": 1.33, "positions_Å": "O126 -0.80 9.99 17.11; Zn131 -0.87 9.28 19.01; F143 -3.03 9.70 18.75; F144 0.70 8.06 18.70; N145 -1.68 7.60 19.80; H146 -2.51 7.72 20.37; H147 -1.97 7.13 18.93; H148 -1.02 7.01 20.28; N149 0.01 10.88 19.85; H150 -0.43 11.71 19.46; H151 0.02 10.97 20.86; H152 0.98 10.86 19.54"}, {"state": "NH₃", "formula": "NH₃", "bader_charges_e": {"N1": -1.05}}, {"state": "the surface without its Zn atom and 2 F", "formula": "Zn₆₃O₄₈F₃₀", "other_starts_relaxed_by_dft_lie_higher_by_eV": [0.12, 0.54, 0.57], "bonded_neighbours_Å": {"F141": "Zn113 2.04, Zn101 2.05, Zn132 2.16", "F122": "Zn110 1.92, Zn115 1.98", "Zn113": "O126 1.84, O97 1.94, F124 1.99, F141 2.04", "Zn112": "O127 1.84, O95 1.94, F124 1.99, F106 2.04", "Zn101": "O99 1.93, O79 1.94, O76 1.96, F141 2.05", "Zn135": "O128 1.86, O120 1.96, F139 1.93, F106 2.23", "Zn91": "O78 1.94, O96 1.94, O76 1.95, F106 2.04", "O117": "Zn90 1.93, Zn109 1.94, Zn132 1.97, Zn130 2.05"}, "gap_eV": {"r²SCAN+rVV10": 1.8, "HSE06-D3(BJ)": 3.09}, "dipole_e_Å": 0.03, "positions_Å": "Zn91 -0.54 4.08 14.19; Zn101 1.22 6.85 14.25; Zn112 -2.98 5.39 16.13; Zn113 -1.09 8.41 16.19; O117 2.30 10.07 16.04; F122 2.46 4.15 17.10; Zn135 -1.55 2.36 17.23; F141 0.70 7.43 16.14"}, {"state": "ZnF₂(NH₃)₂", "formula": "ZnN₂H₆F₂", "bonded_neighbours_Å": {"Zn1": "F2 1.82, F3 1.82, N8 2.11, N4 2.11"}, "bader_charges_e": {"Zn1": 1.34, "F2": -0.79, "F3": -0.79, "N4": -1.09, "N8": -1.09}, "homo_lumo_gap_eV": {"r²SCAN+rVV10": 5.24, "HSE06-D3(BJ)": 6.14}, "positions_Å": "Zn1 7.25 8.68 8.47; F2 6.93 9.73 7.01; F3 6.40 7.92 9.89; N4 8.62 9.87 9.55; H5 8.52 10.81 9.19; H6 9.60 9.64 9.57; H7 8.27 9.84 10.50; N8 7.97 6.97 7.46; H9 7.44 6.18 7.82; H10 8.95 6.73 7.48; H11 7.70 7.12 6.49"}, {"state": "ZnF₂", "formula": "ZnF₂", "bonded_neighbours_Å": {"Zn1": "F3 1.71, F2 1.71"}, "bader_charges_e": {"Zn1": 1.36, "F3": -0.68}}]}, "run_times": ["r²SCAN+rVV10 relaxation in our DFT code, with the learned potential PET-MAD choosing the steps, 21 runs (141 to 152 atoms): 41 to 242 s each on 16 vCPUs (AMD EPYC, AMD EPYC 9755, Intel Xeon, Intel Xeon 6975P-C).", "r²SCAN+rVV10 single point in our DFT code, with a search for lower electronic states, 21 runs (141 to 152 atoms): 67 to 240 s each on 16 vCPUs (AMD EPYC, AMD EPYC 9755, Intel Xeon, Intel Xeon 6975P-C).", "search for low forms with the learned potential PET-MAD and D3(BJ), 8 runs (141 to 152 atoms): 1,192 to 4,827 s each on 16 vCPUs (AMD EPYC, Intel Xeon).", "search for low forms with the learned potential PET-MAD and D3(BJ) (144 atoms): 1,918 s on 32 vCPUs (AMD EPYC).", "rev-vdW-DF2 single point in our DFT code, with a search for lower electronic states, 5 runs (141 to 152 atoms): 48 to 188 s each on 16 vCPUs (AMD EPYC, AMD EPYC 9755, Intel Xeon 6975P-C).", "RPBE single point in our DFT code, with a search for lower electronic states, 5 runs (141 to 152 atoms): 33 to 108 s each on 16 vCPUs (AMD EPYC, AMD EPYC 9755, AMD EPYC 9R45).", "HSE06-D3(BJ) single point in our DFT code, with a search for lower electronic states (144 atoms): 15 s on one H200.", "ωB97M-V single point in our DFT code, with a search for lower electronic states (144 atoms): 29 s on one H200.", "HSE06-D3(BJ) single point in our DFT code, with a search for lower electronic states, 2 runs (148 to 152 atoms): 18 to 20 s each on one H100.", "ωB97M-V single point in our DFT code, with a search for lower electronic states, 2 runs (148 to 152 atoms): 35 to 40 s each on one H100.", "search for a molecule's low forms with the learned potential OrbMol-v2, 3 runs (3 to 11 atoms): 10 to 17 s each on 8 vCPUs (AMD EPYC, Intel Xeon).", "r²SCAN+rVV10 relaxation of a molecule in our DFT code, with the learned potential OrbMol-v2 choosing the steps, 3 runs (3 to 11 atoms): 15 to 30 s each on 16 vCPUs (AMD EPYC).", "r²SCAN+rVV10 single point of a molecule in our DFT code, with a search for lower electronic states, 3 runs (3 to 11 atoms): 30 to 64 s each on 8 vCPUs (AMD EPYC).", "rev-vdW-DF2 single point of a molecule in our DFT code, with a search for lower electronic states, 3 runs (3 to 11 atoms): 16 to 32 s each on 8 vCPUs (AMD EPYC).", "RPBE single point of a molecule in our DFT code, with a search for lower electronic states, 3 runs (3 to 11 atoms): 10 to 18 s each on 8 vCPUs (AMD EPYC).", "HSE06-D3(BJ) single point of a molecule in our DFT code, with a search for lower electronic states, 2 runs (3 to 4 atoms): 22 to 23 s each on 8 vCPUs (AMD EPYC).", "ωB97M-V single point of a molecule in our DFT code, with a search for lower electronic states, 2 runs (3 to 4 atoms): 60 to 68 s each on 8 vCPUs (AMD EPYC).", "HSE06-D3(BJ) single point in our DFT code, with a search for lower electronic states, 2 runs (141 atoms): 345 to 509 s each on 16 vCPUs (AMD EPYC, Intel Xeon).", "ωB97M-V single point in our DFT code, with a search for lower electronic states, 2 runs (141 atoms): 937 to 1,202 s each on 16 vCPUs (AMD EPYC).", "HSE06-D3(BJ) single point of a molecule in our DFT code, with a search for lower electronic states (11 atoms): 11 s on one H200.", "ωB97M-V single point of a molecule in our DFT code, with a search for lower electronic states (11 atoms): 16 s on one H200."]}